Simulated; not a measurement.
{"material": "amorphous Ir₃₉Ti₃₃Zr₂₈", "nominal_atomic_percent": {"Ir": 39.0, "Ti": 33.0, "Zr": 28.0}, "how_its_cells_were_made": "The learned potential PET-MAD-S 1.6 cooled 6 melts of about 100 atoms (starting temperature 2300 to 2700 K) at 18 to 21 K/ps, with its pressure corrected to DFT's, to 45% of their starting temperature, and then to 300 K in a few ps. VASP, in r²SCAN at one k-point, without spin, then relaxed each glass's atoms and volume at 0 K. So fast a quench leaves more disorder than a real glass has, and the composition may really crystallise or unmix.", "cell": "Number 6 of 6. One cell's values scatter about the glass's.", "atoms_in_the_cell": {"Ir": 40, "Ti": 34, "Zr": 29}, "structure": {"method": "A learned potential's quench, relaxed in r²SCAN by VASP.", "cubic_cell_side_angstrom": 12.208, "positions_angstrom": {"Ir": [[8.6, 11.99, 1.5], [7.41, 7.94, 5.56], [9.65, 5.42, 1.89], [6.34, 2.6, 4.02], [11.2, 5.58, 4.47], [1.77, 2.98, 10.36], [4.18, 2.05, 7.6], [10.94, 6.09, 9.63], [4.56, 7.07, 5.5], [12.2, 1.84, 7.07], [5.07, 1.78, 0.59], [3.22, 10.83, 5.71], [11.92, 7.94, 11.48], [8.58, 8.92, 1.83], [6.47, 5.51, 4.14], [10.23, 9.09, 9.56], [2.66, 3.94, 3.52], [11.71, 0.32, 2.03], [6.19, 7.8, 0.23], [0.33, 3.29, 0.38], [6.11, 10.66, 8.24], [2.09, 7.26, 1.13], [5.67, 11.59, 10.75], [2.73, 11.22, 10.61], [5.95, 3.81, 8.68], [10.19, 11.07, 5.59], [1.51, 10.47, 8.08], [0.31, 8.09, 3.64], [1.37, 5.62, 8.22], [10.17, 3.12, 5.67], [8.86, 5.6, 6.14], [8.81, 3.9, 11.88], [7.36, 8.96, 10.14], [11.09, 0.57, 9.65], [5.86, 7.94, 7.98], [4.77, 10.77, 3.34], [7.72, 12.0, 6.48], [8.53, 2.0, 9.72], [5.13, 4.18, 1.98], [3.41, 7.05, 9.63]], "Ti": [[1.39, 5.85, 11.0], [3.04, 3.68, 0.54], [8.64, 4.3, 4.0], [11.09, 10.84, 7.84], [11.18, 5.18, 7.11], [6.1, 6.42, 9.91], [2.14, 8.69, 10.95], [0.5, 3.52, 4.99], [6.43, 0.16, 2.56], [10.99, 7.67, 1.63], [4.19, 6.27, 12.08], [3.91, 6.15, 2.87], [8.26, 9.71, 7.26], [0.07, 10.58, 10.28], [9.63, 1.18, 7.41], [7.97, 10.18, 4.31], [6.47, 1.03, 8.58], [7.02, 5.82, 1.61], [11.0, 5.11, 12.0], [8.79, 7.15, 3.61], [1.9, 3.31, 7.74], [4.07, 1.77, 2.92], [5.54, 9.71, 5.85], [4.83, 9.13, 10.35], [1.35, 0.7, 8.94], [3.99, 8.79, 1.12], [1.23, 2.14, 2.64], [7.25, 0.95, 11.77], [11.68, 0.82, 4.68], [6.98, 10.23, 0.32], [3.94, 11.71, 8.14], [6.48, 5.72, 6.95], [3.74, 4.44, 9.96], [3.9, 5.66, 7.59]], "Zr": [[2.27, 1.1, 5.78], [10.76, 3.04, 2.62], [10.24, 10.23, 0.05], [10.2, 1.49, 12.06], [6.16, 3.95, 11.44], [3.03, 8.68, 3.95], [8.61, 4.56, 9.21], [3.23, 8.64, 7.39], [10.54, 8.08, 5.68], [1.17, 0.69, 12.07], [0.64, 10.05, 5.53], [5.43, 0.55, 5.5], [7.64, 2.84, 1.76], [3.97, 1.53, 10.41], [2.03, 11.71, 3.17], [0.93, 9.81, 1.2], [3.98, 11.58, 0.79], [4.39, 3.86, 5.43], [8.8, 1.1, 4.24], [1.56, 6.26, 5.52], [0.26, 8.03, 8.51], [6.05, 8.36, 3.1], [8.64, 11.4, 9.74], [0.74, 5.34, 2.35], [8.88, 7.24, 11.58], [8.72, 7.24, 8.29], [7.49, 2.99, 6.5], [11.48, 3.25, 9.58], [10.7, 10.33, 3.11]]}}, "density": {"method": "The volume that VASP's r²SCAN gave after the learned potential's quench.", "known_error": "Against 31 measured amorphous metals it was 3% high on average, and its root-mean-square error in a change was 9%.", "g_per_cm3": 10.9}, "resistivity": {"method": "Calculated by the Kubo–Greenwood formula, in r²SCAN without spin, by our plane-wave PAW DFT code, at 500 eV on a shifted 3×3×3 mesh. The formula's delta function is broadened to a half-width of 0.1 eV at 1/e of its height. The conductivity is averaged over the axes. The structure is VASP's relaxed one, with no thermal motion, so the temperature enters only by the Fermi function. Spin–orbit coupling, localisation beyond the cell, and a real sample's impurities, voids and surfaces are left out.", "known_error": "It narrowly missed our bar on 93 measured amorphous metals with under 40% of Mn, Fe and Co. It was about 10% low on average, and the root-mean-square error of the logarithm was 26% (32% among films), against 53% for one constant. By a split made afterwards, the 71 that are based on transition metals give 21% against 28%, with 83% of clearly different pairs in the right order, where our bar is 85%. All ten that measure over 300 µΩ cm came out at 0.4 to 0.7 of that. Only one of the 93 held nitrogen, and none was a boride or phosphide of an early transition metal.", "cautions": ["Some of these results are doubtful; see the notes after them."], "at_300_k_microohm_cm": 205.0, "at_other_broadenings_microohm_cm": {"0.05 eV": 231.0, "0.2 eV": 191.0, "0.4 eV": 184.0}, "notes_on_the_results": {"cautions": ["In this cell, the program found no broadening at which the conductivity is level at 300 K.", "The ten checked alloys that were calculated at over 200 µΩ cm came out at 0.5 to 1.4 of their measured values, and mostly too low."]}}, "density_of_states": {"method": "Our sums over the same levels, in r²SCAN without spin, by our plane-wave PAW DFT code, each broadened by exp(−x²/s²) with s = 0.15 eV, and counting both spins.", "known_error": "It wasn't checked against measurements. A measured Sommerfeld coefficient is larger than the bare one, by the electrons' coupling to vibrations and spins.", "at_the_fermi_level_per_ev_and_atom": 0.82}, "run_times": ["r²SCAN ground state and Kubo–Greenwood sums in our DFT code (103 atoms): 438 s on 16 vCPUs (AMD EPYC)."]}